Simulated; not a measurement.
{"formula": "CaAgSb", "space_group": "P-62m", "property": "Bader charges", "method": {"name": "r²SCAN, with Bader's analysis of the density", "program": "our DFT code", "known_error": "In our tests on over 100 crystals, our DFT code's and VASP's mean charges of an element differed by 0.01 e in the median, and by about 0.3 e at most, in perchlorates, where our DFT code's match a calculation with all the electrons."}, "notes": ["Sites are numbered by element in the order of the structure's list, and are given only where an element's atoms differ by 0.05 e or more.", "A Bader charge is not an oxidation state: in a salt it's usually smaller, and in an alloy it also counts how the atoms share the space.", "Our own script averages the atoms' charges, and gives any maximum of the density on a bond between two like atoms of a non-metal or metalloid to those atoms.", "Electrons between the atoms, as in an electride, count as an atom's unless the density has a maximum there.", "The values leave out spin–orbit coupling.", "The remaining notes are on the crystal's structure and ground state.", "The ground state's two gaps alone don't show whether spin–orbit coupling has inverted the bands."], "caution": "The crystal's structure or ground state is in some doubt; see the notes after the results.", "structure": {"cell": {"a": 7.529, "c": 4.547}, "sites": [["Ca", "3f", 0.42, 0, 0], ["Ag", "3g", 0.7532, 0, 0.5], ["Sb", "1a", 0, 0, 0], ["Sb", "2d", "1/3", "2/3", 0.5]], "relaxed_in": "r²SCAN", "starting_structure": "a calculated one from the Open Quantum Materials Database"}, "values": {"mean_charges_e": {"Ca": 1.4, "Ag": -0.23, "Sb": -1.17}, "charges_of_unlike_sites_e": {"Sb1": -0.88, "Sb2": -1.31}, "mean_basin_volumes_Å3": {"Ca": 14.7, "Ag": 23.6, "Sb": 36.1}}, "ground_state": {"method": "r²SCAN", "program": "our DFT code", "energy_above_hull_meV_per_atom": 0, "magnetic_order": "none"}, "notes_on_the_results": {"notes": ["The remaining notes are on the crystal's structure and ground state.", "The ground state's bands, in r²SCAN, touch or overlap only slightly, and that functional can close a real gap."]}, "run_times": {"this_property": ["Our DFT code, r²SCAN single point with Bader charges (9 atoms, 200 k-points): 26 s on 4 vCPUs (Intel Xeon)."]}}